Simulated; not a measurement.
{"formula": "Pb2UTeO8", "space_group": "P2_1/c", "property": "lattice thermal conductivity", "of": {"temperature_K": 600}, "method": {"name": "the phonons' Boltzmann equation with three-phonon, four-phonon and isotope scattering, and wave-like tunnelling between branches, on forces from r²SCAN", "program": "The DFT code, phono3py 4.13 and FourPhonon 1.3, with our own scripts for the force constants", "known_error": "In our test of r²SCAN near 300 K on 7 crystals with such strongly damped phonons, it was typically a factor of 1.4 from the measured value, and mostly too low."}, "notes": ["The conductivity is a mean over directions, for the perfect lattice as it is at 0 K, whether or not that survives to this temperature.", "The force constants were fitted to the forces in 70 randomly displaced supercells, with Born charges found by perturbation theory with r²SCAN.", "The strongest bonds set the cubic forces' share, which says little of a loosely held atom.", "The carriers' medians are weighted by the heat that each mode carries, and that of the free path needn't be the product of the other two. These medians follow whichever modes still carry the heat, so more scattering can raise them.", "Branches are counted from the lowest at each wavevector.", "The phonons' mesh has 315 wavevectors, and a listed mode's share of the heat is that of all its equivalent wavevectors together. The modes nearest Γ also stand for the longer waves that the mesh misses, so their shares, and those of the lowest frequencies, depend on the mesh. The four-phonon rates are sampled at random, so the lifetime and share of a mode that is scattered mostly that way can be far off.", "Tunnelling between branches is in the conductivity, and is left out of the shares of the heat and of the medians.", "Wavevectors q are in the reciprocal axes of the conventional cell.", "The vibrations are calculated without spin–orbit coupling, which can shift them with such heavy atoms.", "The remaining notes are on the crystal's structure and ground state.", "Where empty 5f levels set the gap, that in r²SCAN can be far narrower than a hybrid functional's, and we haven't tested it against measurement.", "With spin–orbit coupling a gap in r²SCAN is usually too narrow, so it needn't be nearer the real one than the gap without."], "caution": "Some of these results are doubtful; see the notes after them.", "values": {"conductivity_W_per_m_K": 1.4, "conductivity_by_axis_W_per_m_K": {"a": 1.3, "b": 1.4, "c": 1.3}, "isotopically_pure_conductivity_W_per_m_K": 1.4, "conductivity_in_100_nm_grains_W_per_m_K": 1.2, "conductivity_by_axis_within_one_100_nm_grain_W_per_m_K": {"a": 1.2, "b": 1.2, "c": 1.2}, "frequency_below_which_heat_is_carried_in_100_nm_grains_cm-1": {"50%": 48, "90%": 418}, "percent_of_heat_by_the_lowest_three_branches_in_100_nm_grains": 51, "lattice_thermal_diffusivity_mm2_per_s": 0.52, "isochoric_heat_capacity_MJ_per_m3_K": 2.6, "heat_carriers": {"median_free_path_nm": 6.4, "median_speed_km_per_s": 1.8, "median_lifetime_ps": 4.3, "percent_of_heat_capacity_that_carries_half_the_heat": 1.1}, "frequency_below_which_heat_is_carried_cm-1": {"50%": 42, "90%": 361}, "percent_of_heat_by_frequency_cm-1": {"0 to 100": 71, "100 to 200": 13, "200 to 300": 4, "300 to 400": 2, "400 to 500": 1, "500 to 600": 2, "600 to 700": 2, "over 700": 4}, "percent_of_heat_by_branch": {"1": 20, "2": 22, "3": 15, "4": 1, "5": 1, "6": 1, "7 to 72": 41}, "modes_that_carry_the_most_heat": [{"branch": 3, "at": "q = (0, 1/7, 0)", "equivalent_wavevectors": 2, "frequency_cm-1": 27, "speed_km_per_s": 3.9, "lifetime_ps": 12, "percent_of_heat": 2.2}, {"branch": 2, "at": "q = (1/9, 1/7, 0)", "equivalent_wavevectors": 4, "frequency_cm-1": 23, "speed_km_per_s": 2.3, "lifetime_ps": 18, "percent_of_heat": 2.2}, {"branch": 3, "at": "q = (1/9, 0, 0)", "equivalent_wavevectors": 2, "frequency_cm-1": 24, "speed_km_per_s": 3.6, "lifetime_ps": 12, "percent_of_heat": 2.2}, {"branch": 2, "at": "q = (0, 1/7, 1/5)", "equivalent_wavevectors": 4, "frequency_cm-1": 28, "speed_km_per_s": 2.5, "lifetime_ps": 12, "percent_of_heat": 2.1}, {"branch": 3, "at": "q = (0, 0, 1/5)", "equivalent_wavevectors": 2, "frequency_cm-1": 36, "speed_km_per_s": 3.3, "lifetime_ps": 9.6, "percent_of_heat": 1.9}, {"branch": 1, "at": "q = (0, 1/7, 0)", "equivalent_wavevectors": 2, "frequency_cm-1": 12, "speed_km_per_s": 1.9, "lifetime_ps": 46, "percent_of_heat": 1.9}, {"branch": 3, "at": "q = (1/9, 1/7, 0)", "equivalent_wavevectors": 4, "frequency_cm-1": 33, "speed_km_per_s": 3.2, "lifetime_ps": 7.3, "percent_of_heat": 1.8}, {"branch": 1, "at": "q = (1/9, 1/7, 0)", "equivalent_wavevectors": 4, "frequency_cm-1": 17, "speed_km_per_s": 1.9, "lifetime_ps": 21, "percent_of_heat": 1.7}], "heat_capacity_weighted_anharmonic_linewidth_percent_of_frequency": 5.8, "cubic_forces_at_classical_thermal_displacements_percent_of_harmonic": 21, "four_phonon_percent_of_heat_carrying_phonons_scattering": 16, "tunnelling_percent_of_conductivity": 32}, "structure": {"cell": {"a": 5.769, "b": 7.809, "c": 7.965, "beta": 90.81}, "sites": [["Pb", "4e", 0.4951, 0.1657, 0.6856], ["U", "2a", 0, 0, 0], ["Te", "2c", 0, 0, 0.5], ["O", "4e", 0.1097, 0.0274, 0.7317], ["O", "4e", 0.1296, 0.7304, 0.9961], ["O", "4e", 0.2949, 0.0662, 0.0659], ["O", "4e", 0.297, 0.0826, 0.4344]], "relaxed_in": "r²SCAN", "starting_structure": "a measured one from the Crystallography Open Database"}, "ground_state": {"method": "r²SCAN", "program": "dft", "energy_above_hull_meV_per_atom": 0, "magnetic_order": "none"}, "notes_on_the_results": {"notes": ["The conductivity would be 15% higher without four-phonon scattering, and unchanged in the relaxation-time approximation.", "Our own correction for the longest sound waves, which phono3py's mesh samples poorly, gives 9% of the conductivity.", "The grains' walls are taken to scatter every phonon. The conductivity in grains includes 0.43 W/(m K) of tunnelling, which was calculated again with the walls' scattering added to the modes' widths. The values by axis within one grain include tunnelling.", "Tunnelling isn't calculated again for the mean values without four-phonon scattering and with one isotope of each element, but is held at 0.43 W/(m K).", "By the fitted force constants, the lowest optical mode at Γ is 44 cm⁻¹, moving the atoms mostly along a, with 83% of its kinetic energy on Pb; and the lowest mode of the waves that double the cell, at q = (0, 1/2, 0), is 34 cm⁻¹, with 67% of its kinetic energy on Pb and 15% on U. Under 40 cm⁻¹ the fit can be off by tens of cm⁻¹, and can hide a weak instability. A mode can be low because its atoms are heavy, so these shares needn't show which atom is held most loosely.", "At 600 K its phonons are strongly damped. Heat then also shifts their frequencies, which is left out, and can change the value by a third or more.", "A separate calculation of its harmonic spectrum, by frozen waves, found no imaginary mode at its own wavevectors."]}, "run_times": {"this_property": ["Drawing of randomly displaced supercells: 2 s on 4 vCPUs (AMD EPYC).", "r²SCAN single point, 74 runs: from 8 s (72 atoms, 4 k-points) to 50 s (120 atoms, 2×2×2 k-mesh) on 16 vCPUs (AMD EPYC), summing to 28 min.", "r²SCAN DFPT permittivity and Born charges with their ground state (24 atoms, 48 k-points, 192-point k-mesh for the field's response in a reduced basis): 6.6 min on 16 vCPUs (AMD EPYC).", "phono3py and FourPhonon, phonon Boltzmann transport with three-phonon scattering and randomly sampled four-phonon processes, after a fit of force constants to given forces (24 atoms, 315 three-phonon q-points): 8.6 min on 16 vCPUs (AMD EPYC).", "Together these used 11 vCPU-hours."]}}